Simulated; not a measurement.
{"formula": "GaN", "space_group": "P6_3mc", "property": "a dopant's or impurity's charge states, levels and formation energy", "of": {"defect": "As on N's site"}, "series": ["Guests on N's site in GaN (P6_3mc)", "As on N's site in different crystals"], "results": {"r²SCAN": {"method": {"name": "r²SCAN supercell at one k-point, searched from several starting structures in PBEsol, corrected for its size, and set against HSE06's band edges", "program": "VASP 6.6.1 for the supercells and the alignment of the band edges, and our DFT code for the host's permittivities, gap in HSE06 and competing phases, with our own scripts for the search, the relaxations and the size correction", "known_error": "As it's run here, against 16 measured levels of s and p elements on a site (12 in Si or Ge), this method was 0.09 eV off on average, or 7% of the gap (34% at worst), where guessing mid-gap is 31% off. That passed our mark. It gave no value for 2 more. The tests of the method as it's run here weren't blind: the calculation, and our rules for which values count, were refined after results on those cases had been seen, though nothing was fitted to them. Formation energies were checked only for 8 interstitial 3d metals in Si, and were 0.43 eV (16%) from measured ones on average, and mostly too low.", "formation_energies": "They are VASP's, all lowered by 0.18 eV, which is our DFT code's difference from it on single points at a charge of 0, each with its own elements. That is because VASP's PAW files here are lighter."}, "values": {"host_band_gap_in_HSE06_eV": 3.21, "stable_charges": [2, 1, 0], "transition_levels": [{"charges": "+2/+1", "above_valence_band_eV": 0.09, "below_conduction_band_eV": 3.13}, {"charges": "+1/0", "above_valence_band_eV": 0.81, "below_conduction_band_eV": 2.41}], "formation_energy_with_fermi_level_at_valence_band_top_eV": {"+3": 2.81, "+2": 2.35, "+1": 2.44, "0": 3.24}, "formation_energy_with_fermi_level_in_mid_gap_eV": 3.24, "growth_for_these_energies": {"favours_the_defect": "most", "chemical_potentials_from_elements_at_0_K_eV": {"As": -0.9, "N": -1.3}, "in_equilibrium_with": ["solid GaAs from the Materials Project"]}, "unpaired_electrons": {"+2": 0, "+1": 1, "0": 0}, "capture_of_a_carrier": {"charge_before": 1, "captures": "electron", "zero_phonon_line_eV": 2.41, "relaxation_energy_eV": 0.39, "mean_phonon_energy_meV": 61, "huang_rhys_factor": 6.3, "classical_barrier_to_nonradiative_capture_eV": 2.63, "emission_peak_if_radiative_eV": 2.02, "emission_width_at_300_K_eV": 0.4}}, "bader_charges": {"method": "Bader's partition of r²SCAN's density in our DFT code, on VASP's structures and spins, in units of e. They are usually much smaller than formal charges.", "by_the_cell's_charge": {"+2": {"guest": -0.68, "atom_that_it_replaces": -1.67, "nearest_neighbours": [{"element": "Ga", "count": 4, "mean_charge": 1.5, "in_the_perfect_crystal": 1.67}]}, "+1": {"guest": -0.8, "atom_that_it_replaces": -1.67, "nearest_neighbours": [{"element": "Ga", "count": 4, "mean_charge": 1.49, "in_the_perfect_crystal": 1.67}]}, "0": {"guest": -1.02, "atom_that_it_replaces": -1.67, "nearest_neighbours": [{"element": "Ga", "count": 4, "mean_charge": 1.47, "in_the_perfect_crystal": 1.67}]}}}, "second_code": {"method": "Our DFT code repeated the stable states in r²SCAN as single points on VASP's structures and spins, with its own PAW files and its own energies of the elements. It then searched each for a lower electronic state, with the spin free and the atoms held. The structures, the band edges, any change in a larger supercell and any hydrogen-like estimate are taken from the first calculation, so those aren't checked.", "levels_above_valence_band": {"(+2/+1)": {"VASP_eV": 0.09, "dft_eV": 0.1, "difference_as_percent_of_the_gap": 0.3}, "(+1/0)": {"VASP_eV": 0.81, "dft_eV": 0.81, "difference_as_percent_of_the_gap": 0.2}}, "formation_energy_from_the_elements_in_mid_gap": {"VASP_eV": 3.83, "dft_eV": 3.64, "difference_as_percent": -4.8}, "search_by_charge": {"+2": "It found no state more than 0.05 eV lower.", "+1": "It found no state more than 0.05 eV lower.", "0": "It found no state more than 0.05 eV lower."}}, "g0w0": {"method": "Our DFT code ran G₀W₀ from r²SCAN, without spin–orbit coupling, on the host's own cell, with a k-mesh of 5×5×3, and on the defect's closed shells, with the supercell's 72 sites and one k-point. A closed shell's quasiparticle gives the level with the atoms held, and our own code corrects that for the cell's size, taking its charge as a point. VASP's energy of the relaxation that follows is added where an electron leaves, and subtracted where one arrives. A level that takes several electrons at once is the mean of its steps. These levels weren't converged in the cell's size or checked against measurements, and a d or f level can depend strongly on the functional from which G₀W₀ starts.", "host's_gap_eV": 3.54, "levels": {"(+1/0)": {"r²SCAN's_level_as_percent_of_HSE06's_gap": 25, "G₀W₀'s_level_above_its_valence_band_eV": 0.68, "as_percent_of_its_gap": 19, "steps": [{"from_charge": 0, "to_charge": 1, "G₀W₀'s_level_with_the_atoms_held_eV": 0.36, "r²SCAN's_relaxation_energy_eV": 0.32}]}}}}, "HSE06": {"method": {"name": "HSE06 supercell at one k-point, with the atoms relaxed from where r²SCAN left them after a search in PBEsol, and corrected for its size", "program": "Our DFT code, after the semilocal runs in VASP 6.6.1, with our own scripts for the search, the relaxations and the size correction", "known_error": "As it's run here, against 18 measured levels of s and p elements on a site (13 in Si or Ge), this method was 0.08 eV off on average, or 9% of the gap (36% at worst), and mostly too high, where guessing mid-gap is 32% off. That passed our mark. The tests of the method as it's run here weren't blind: the calculation, and our rules for which values count, were refined after results on those cases had been seen, though nothing was fitted to them."}, "values": {"host_band_gap_eV": 3.21, "stable_charges": [1, 0], "transition_levels": [{"charges": "+1/0", "above_valence_band_eV": 0.63, "below_conduction_band_eV": 2.58}]}}, "DD-RSH-CAM": {"method": {"name": "DD-RSH-CAM supercell at one k-point, with the atoms relaxed from where r²SCAN left them after a search in PBEsol, and corrected for its size", "program": "Our DFT code, after the semilocal runs in VASP 6.6.1, with our own scripts for the search, the relaxations and the size correction", "known_error": "As it's run here, against 16 measured levels of s and p elements on a site (13 in Si or Ge), this method was 0.10 eV off on average, or 10% of the gap (42% at worst), and mostly too high, where guessing mid-gap is 31% off. That passed our mark. It gave no value for 2 more. The tests of the method as it's run here weren't blind: the calculation, and our rules for which values count, were refined after results on those cases had been seen, though nothing was fitted to them."}, "values": {"host_band_gap_eV": 3.63, "stable_charges": [3, 1, 0], "transition_levels": [{"charges": "+3/+1", "above_valence_band_eV": 0.27, "below_conduction_band_eV": 3.37}, {"charges": "+1/0", "above_valence_band_eV": 0.99, "below_conduction_band_eV": 2.64}], "capture_of_a_carrier": {"charge_before": 1, "captures": "electron", "zero_phonon_line_eV": 2.64, "relaxation_energy_eV": 0.51, "mean_phonon_energy_meV": 61, "huang_rhys_factor": 8.4, "classical_barrier_to_nonradiative_capture_eV": 2.23, "emission_peak_if_radiative_eV": 2.13, "emission_width_at_300_K_eV": 0.46}}}}, "formation_energy_from_the_elements_in_mid_gap": {"about": "The guest comes from its element at 0 K, and any atom that it replaces returns to its own, so no compound limits their chemical potentials. The Fermi level is in the middle of HSE06's gap, and each method has its own lowest charge there. The elements have r²SCAN's structures and magnetic orders in each method, but for weak moments and moves worth under 0.05 eV, and any change that r²SCAN found in a larger supercell is added in each. Unless it's noted otherwise, the r²SCAN and rev-vdW-DF2 values are VASP's, shifted by our DFT code's difference from it on single points in r²SCAN. The HSE06 value comes from the same code and supercells as its levels, with no dispersion forces. The rev-vdW-DF2 value comes from single points in VASP on r²SCAN's structures and spins, at each charge within 0.5 eV of the lowest in r²SCAN. HSE06's and rev-vdW-DF2's formation energies haven't been checked against measurements.", "r²SCAN": {"program": "VASP, shifted towards our DFT code", "charge": 0, "energy_eV": 3.64}, "HSE06": {"program": "our DFT code", "charge": 0, "energy_eV": 3.53, "by_charge_with_fermi_level_at_valence_band_top_eV": {"+1": 2.9, "0": 3.53}}, "rev-vdW-DF2": {"program": "VASP, shifted towards our DFT code", "charge": 0, "energy_eV": 3.77}, "agreement": {"on_the_sign": "they agree", "spread_eV": 0.24, "spread_as_percent_of_the_mean_size": 7}}, "explaining_quantities": {"about": "These are for the first supercell, and the charges that came out stable, except those whose energy is only an estimate. Each functional relaxes from the last one's structure, and stops once it's predicted to gain under 8 meV more (16 in r²SCAN, after its first step), so distances may be a few hundredths of an Å off its own minimum, or still the last one's. One k-point can split bonds that should be equal, by as much as 6% for a soft centre in a narrow gap, and so a splitting of that size doesn't show a real distortion. A guest's move off its site may be false too. Orbitals are Kohn–Sham ones at the supercell's one k-point, which misses the band edges, and count from that functional's own valence-band top with no correction for the cell's charge, so they aren't transition levels. The nearest atoms needn't all be bonded.", "host_band_edges_on_r²SCAN's_structure_with_the_mean_potentials_aligned": {"r²SCAN": {"valence_band_top_eV": 0.0, "conduction_band_bottom_eV": 2.33}, "HSE06": {"valence_band_top_eV": -0.56, "conduction_band_bottom_eV": 2.65}}, "host_static_permittivity_in_r²SCAN_principal_values": [9.6, 9.6, 10.6], "r²SCAN": {"moments_and_shares": "within VASP's atomic spheres", "nearest_atoms_of_the_replaced_atom_Å": {"Ga": [1.95, 1.95, 1.95, 1.95]}, "by_charge": {"+2": {"nearest_atoms_Å": {"Ga": [2.27, 2.27, 2.28, 2.35]}, "guest_off_its_site_Å": 0.1, "largest_move_of_a_host_atom_Å": 0.43, "the_cell's_moment_μB": 0, "highest_filled_orbital": {"eV": -0.1, "percent_on_the_guest": 14}, "lowest_empty_orbital": {"eV": 0.04, "percent_on_the_guest": 19}}, "+1": {"nearest_atoms_Å": {"Ga": [2.26, 2.26, 2.27, 2.31]}, "guest_off_its_site_Å": 0.08, "largest_move_of_a_host_atom_Å": 0.4, "the_cell's_moment_μB": 1, "moment_on_the_guest_μB": 0.22, "highest_filled_orbital": {"eV": 0.01, "percent_on_the_guest": 18}, "lowest_empty_orbital": {"eV": 0.46, "percent_on_the_guest": 26}}, "0": {"nearest_atoms_Å": {"Ga": [2.23, 2.23, 2.23, 2.26]}, "guest_off_its_site_Å": 0.04, "largest_move_of_a_host_atom_Å": 0.34, "the_cell's_moment_μB": 0, "highest_filled_orbital": {"eV": 0.39, "percent_on_the_guest": 23}, "lowest_empty_orbital": {"eV": 3.39, "percent_on_the_guest": 1}}}}, "HSE06": {"moments_and_shares": "Hirshfeld's and Voronoi's, in our DFT code", "nearest_atoms_of_the_replaced_atom_Å": {"Ga": [1.95, 1.95, 1.95, 1.95]}, "by_charge": {"+1": {"nearest_atoms_Å": {"Ga": [2.28, 2.28, 2.3, 2.36]}, "guest_off_its_site_Å": 0.1, "largest_move_of_a_host_atom_Å": 0.43, "the_cell's_moment_μB": 1, "moment_on_the_guest_μB": 0.36, "highest_filled_orbital": {"eV": 0.13, "percent_on_the_guest": 26}, "lowest_empty_orbital": {"eV": 1.26, "percent_on_the_guest": 35}}, "0": {"nearest_atoms_Å": {"Ga": [2.25, 2.25, 2.25, 2.26]}, "guest_off_its_site_Å": 0.06, "largest_move_of_a_host_atom_Å": 0.37, "the_cell's_moment_μB": 0, "highest_filled_orbital": {"eV": 0.5, "percent_on_the_guest": 29}, "lowest_empty_orbital": {"eV": 4.28, "percent_on_the_guest": 1}}}}, "DD-RSH-CAM": {"moments_and_shares": "Hirshfeld's and Voronoi's, in our DFT code", "nearest_atoms_of_the_replaced_atom_Å": {"Ga": [1.95, 1.95, 1.95, 1.95]}, "by_charge": {"+3": {"nearest_atoms_Å": {"N": [1.94], "Ga": [2.38, 2.43, 2.47]}, "guest_off_its_site_Å": 0.55, "largest_move_of_a_host_atom_Å": 0.96, "the_cell's_moment_μB": 1, "moment_on_the_guest_μB": 0.41, "highest_filled_orbital": {"eV": 0.19, "percent_on_the_guest": 33}, "lowest_empty_orbital": {"eV": 1.8, "percent_on_the_guest": 38}}, "+1": {"nearest_atoms_Å": {"Ga": [2.27, 2.29, 2.3, 2.35]}, "guest_off_its_site_Å": 0.1, "largest_move_of_a_host_atom_Å": 0.44, "the_cell's_moment_μB": 1, "moment_on_the_guest_μB": 0.37, "highest_filled_orbital": {"eV": 0.18, "percent_on_the_guest": 28}, "lowest_empty_orbital": {"eV": 1.83, "percent_on_the_guest": 36}}, "0": {"nearest_atoms_Å": {"Ga": [2.24, 2.24, 2.24, 2.27]}, "guest_off_its_site_Å": 0.06, "largest_move_of_a_host_atom_Å": 0.38, "the_cell's_moment_μB": 0, "highest_filled_orbital": {"eV": 0.55, "percent_on_the_guest": 30}, "lowest_empty_orbital": {"eV": 4.81, "percent_on_the_guest": 1}}}}}, "structure": {"host": {"relaxed_in": "r²SCAN", "relaxed_by": "our DFT code", "cell": {"a": 3.184, "c": 5.184}, "sites": [["Ga", "2b", "1/3", "2/3", 0], ["N", "2b", "1/3", "2/3", 0.3768]], "starting_structure": "a calculated one from the Materials Project"}, "defect_in_r²SCAN": {"supercell_vectors_Å": [[9.552, 0.0, 0.0], [4.776, 8.272, 0.0], [0.0, 0.0, 10.369]], "the_16_nearest_atoms_from_the_guest_by_charge_Å": {"+2": [["Ga", -0.07, 2.09, 0.87], ["Ga", 1.78, -1.11, 0.88], ["Ga", 0.02, 0.02, -2.28], ["Ga", -1.87, -1.09, 0.91], ["N", 3.18, -0.01, 0.08], ["N", 1.58, 2.76, 0.08], ["N", -1.63, -0.94, -2.58], ["N", -3.21, 0.0, 0.08], ["N", 1.64, -0.95, -2.6], ["N", -1.61, -2.79, 0.08], ["N", -0.01, 1.9, -2.61], ["N", -1.64, 2.8, 0.08], ["N", 1.61, -2.83, 0.08], ["Ga", 0.01, 0.01, 3.32], ["N", 1.62, -0.95, 2.77], ["N", -1.63, -0.94, 2.77]], "+1": [["Ga", -0.04, 2.1, 0.84], ["Ga", 1.79, -1.1, 0.85], ["Ga", 0.01, 0.01, -2.27], ["Ga", -1.85, -1.08, 0.86], ["N", 3.2, -0.01, 0.06], ["N", 1.59, 2.78, 0.06], ["N", -1.63, -0.94, -2.61], ["N", -3.22, 0.0, 0.06], ["N", -1.61, -2.8, 0.06], ["N", 1.64, -0.95, -2.62], ["N", -0.01, 1.9, -2.62], ["N", -1.64, 2.8, 0.06], ["N", 1.61, -2.82, 0.06], ["Ga", 0.0, 0.01, 3.29], ["N", -1.63, -0.94, 2.75], ["N", 1.63, -0.95, 2.75]], "0": [["Ga", -1.81, -1.04, 0.79], ["Ga", 1.81, -1.04, 0.79], ["Ga", 0.0, 2.09, 0.79], ["Ga", 0.01, 0.01, -2.26], ["Ga", 0.01, 0.01, 3.23], ["N", 1.62, -2.8, 0.03], ["N", -1.62, -2.8, 0.03], ["N", 3.24, 0.0, 0.03], ["N", -3.24, 0.0, 0.03], ["N", -1.62, 2.81, 0.03], ["N", 1.62, 2.81, 0.03], ["N", -1.63, -0.94, -2.65], ["N", 1.64, -0.94, -2.65], ["N", 0.0, 1.9, -2.65], ["N", -1.63, -0.93, 2.71], ["N", 1.64, -0.94, 2.71]]}}}, "notes": {"on all the methods": ["Charges from +4 to −2 were calculated, in a supercell of 72 atoms whose images lie 9.6 Å apart. There, at one mean-value k-point, away from Γ, VASP relaxed 59 defect structures with PBEsol, and then, with r²SCAN, the best at each charge that the defect held. A relaxation stops, often at its first step in the second functional, once it is predicted to gain under 4 meV more in the first or 8 meV in the second (16 after its first step), and that gain is counted. One that runs out of steps may have up to 50 meV left. The size correction (after Kumagai and Oba) uses a static permittivity of 9.6 to 10.6 by axis. Of the structures in PBEsol, 24 began from random distortions, at charges of +3, +2, +1 and 0. Where PBEsol left other forms near the best there, the lowest few were relaxed in r²SCAN too. Last, five in PBEsol began from the best structure of a nearby charge. That stage found no clearly lower state that is counted.", "With r²SCAN, VASP also ran the states that are stable or nearly so in a larger supercell, of 140 atoms whose images lie 12.2 Å apart, but at a charge of +2, a carrier that was held in the first cell didn't stay localised there by our test, which can be too strict. So they all keep the first cell's energies, of which that state's is less sure than usual.", "An electron that might trap itself beside it wasn't sought.", "Only the nearest neighbours are listed, so longer bonds may be left out.", "Every value leaves out spin–orbit coupling, which in r²SCAN hardly changes the host's gap.", "The host was relaxed with its symmetry kept. On a coarser k-mesh that both codes took, VASP's gap with the supercell's PAW files differs from our DFT code's in HSE06 by −0.009 eV (−0.3%), and in DD-RSH-CAM by −0.003 eV (−0.1%).", "DD-RSH-CAM's share of exact exchange comes from the electronic permittivity in r²SCAN, and wasn't made self-consistent. Fitted to the screening in the random-phase approximation on r²SCAN's bands, its inverse range is 1.44 Å⁻¹.", "The search can still miss a lower structure. In 91 settled defects of a random sample, twelve further random starting structures at each charge that they held lowered the least energy at some Fermi level by over 0.1 eV in 11, in r²SCAN's first supercell. The median of those falls was 0.4 eV (17% of the gap), and the largest 1.9 eV. Counting unstable charges too, 27 of 424 states fell by over 0.1 eV. This record's values include no such further random structures.", "To scale any error here, 0.1 eV is 3.1% of this crystal's gap in HSE06. The tests and other runs of ours that the methods' notes cite mostly used earlier builds of the programs."], "on r²SCAN": ["Aligned by the mean electrostatic potential, HSE06's valence-band top lies 0.56 eV below r²SCAN's, and its conduction-band bottom 0.32 eV above r²SCAN's, whose gap is 2.33 eV with the supercell's settings. Unless it is said below, a deep level stays put while those edges move, so its depth changes by that edge's shift.", "At a charge of 0, it has 4 Ga at 2.23 to 2.26 Å, where N had 4 Ga at 1.95 Å. At a charge of +1, with one unpaired electron and 51% of the atoms' spin on one As and two N, it has 4 Ga at 2.26 to 2.31 Å, where N had 4 Ga at 1.95 Å. At a charge of +2, it has 4 Ga at 2.27 to 2.35 Å, where N had 4 Ga at 1.95 Å.", "At a charge of +1 the defect can capture an electron from the conduction-band bottom, which frees 2.41 eV. The atoms then move, by 1.1 amu^½ Å in mass-weighted distance, and give 0.39 eV to phonons, so the emission peaks at 2.02 eV. Of that relaxation, 0.16 eV is the correction for the cell's size, mostly for the ions' polarisation beyond it. The motion and its forces are only those within the cell. By the forces that set off that motion, the phonons' mean energy is 61 meV, and so the Huang–Rhys factor is 6.3. That makes the band 0.36 eV wide at half its height in the cold, and 0.40 eV at 300 K. The two states' parabolas cross 2.6 eV up, which is the classical barrier to capture without light. Any error in HSE06's gap passes into these energies. Stiff modes rule the phonons' mean energy, so the Huang–Rhys factor is a lower bound. In our tests of an earlier version of this method in GaN, emission peaks were 0.15 to 0.9 eV too low, or 4 to 26% of its gap.", "That near the valence-band top, and at so high a charge, (+2/+1) may not lie in the gap at all, given the error of the correction for the cell's size.", "With the Fermi level at the valence-band top, the formation energy is 3.35 eV at a charge of +4. By these runs that charge is never stable, and in a larger cell the defect may not keep it.", "N₂ is taken as no richer than at 1000 K and 1 bar, and all else is at 0 K.", "The supercell's shape and volume were held, and the strain around this As reaches its images, so the formation energies may be too high or too low.", "At a charge of +3, where it isn't stable, the last carriers may be the band's own, which only so small a cell holds near the defect. The size correction reaches 1.8 eV, so the energy at a charge of +3 is less sure. The level (+2/+1) lies inside r²SCAN's own valence band, and would leave the gap if it moved with that edge to HSE06's. HSE06 often makes so wide a gap too narrow, by a few tenths of an eV or, in the widest, by over 2 eV, so levels may lie further from one edge or both than is given, and one just inside the true gap may be missed. The edges' error also passes into the formation energies of charged states, and of those with a shallow or localised carrier.", "The chemical potentials rest on energies at 0 K in r²SCAN, by our DFT code, of the elements, the host and any competing phases, each relaxed within its symmetry and searched for lower magnetic states in small cells. Those phases were picked from lists of known and predicted crystals by earlier calculations and learned potentials' estimates, so one may have been missed. Unmeasured cells that seem to be only the host with a little of the guest weren't counted.", "The formation energy depends only on the difference between the two chemical potentials, and other pairs may give the same."], "on HSE06": ["Our DFT code then relaxed the perfect cell and six of the defect's structures in HSE06, on the same lattice. The perfect cell's atoms hardly moved. The valence-band top and the gap of 3.21 eV are HSE06's by our DFT code for the crystal's own cell, whose atoms were relaxed likewise, but on a k-mesh and with its symmetry kept. That hardly changed the gap.", "At each structure's end our DFT code searched for a lower electronic state, with the net spin free. The atoms were held in that search, so it can miss a state that is lower only once they have moved. At a charge of +2 the state that counts is that search's, with opposed moments and no net spin, and lies 0.06 eV below the state with no net spin from which the search began, which is part of its gain on relaxing.", "No negative state was found to be stable in the gap.", "Counting from the valence-band top, the study from r²SCAN's energies, in the same gap, has (+2/+1) at 0.09 eV; (+1/0) at 0.81 eV.", "At a charge of 0, it has 4 Ga at 2.25 Å, where N had 4 Ga at 1.95 Å. At a charge of +1, with one unpaired electron and 36% of the atoms' spin on one As, it has 4 Ga at 2.28 to 2.36 Å, where N had 4 Ga at 1.95 Å.", "The defect's own relaxation in HSE06 gained 0.07 eV at +4, 0.04 eV at +3, 0.14 eV at +2, 0.01 eV at +1 and 0.00 eV at 0.", "Of that relaxation, 0.17 eV is the correction for the cell's size, mostly for the ions' polarisation beyond it. The motion and its forces are only those within the cell. By the forces that set off that motion, the phonons' mean energy is 58 meV, and so the Huang–Rhys factor is 9.5. That makes the band 0.42 eV wide at half its height in the cold, and 0.47 eV at 300 K. The two states' parabolas cross 1.9 eV up, which is the classical barrier to capture without light. Any error in HSE06's gap passes into these energies. Stiff modes rule the phonons' mean energy, so the Huang–Rhys factor is a lower bound. This hybrid's light, as it's calculated here, wasn't checked against measurement.", "HSE06 often makes so wide a gap too narrow, by a few tenths of an eV or, in the widest, by over 2 eV, so levels may lie further from one edge or both than is given, and one just inside the true gap may be missed."], "on DD-RSH-CAM": ["Our DFT code then relaxed the perfect cell and six of the defect's structures in DD-RSH-CAM, on the same lattice. The perfect cell's atoms hardly moved. The valence-band top and the gap of 3.63 eV are DD-RSH-CAM's by our DFT code for the crystal's own cell, whose atoms were relaxed likewise, but on a k-mesh and with its symmetry kept. That hardly changed the gap. DD-RSH-CAM's share of exact exchange falls from 100% at short range to 18% at long range, which is the inverse of the crystal's electronic permittivity, and is half way between at 0.3 Å.", "At each structure's end our DFT code searched for a lower electronic state, with the net spin free. The atoms were held in that search, so it can miss a state that is lower only once they have moved. At a charge of +2 the state that counts is that search's, with opposed moments and no net spin, and lies 0.11 eV below the state with no net spin from which the search began, which is part of its gain on relaxing.", "As the Fermi level rises through the gap, the defect's charge goes from +3 to +1, then 0. (+3/+1) lies 0.27 eV above the valence-band top and 3.37 eV below the conduction-band bottom. It takes more than one electron at once (negative U), and there the charge +2 lies 0.13 eV higher. (+1/0) lies 0.99 eV above the valence-band top and 2.64 eV below the conduction-band bottom. No negative state was found to be stable in the gap.", "Counting from the valence-band top, the study from r²SCAN's energies, in HSE06's gap of 3.2 eV, has (+2/+1) at 0.09 eV; (+1/0) at 0.81 eV. That puts (+2/+1) 3.13 eV and (+1/0) 2.41 eV below HSE06's conduction-band bottom.", "At a charge of 0, it has 4 Ga at 2.24 to 2.27 Å, where N had 4 Ga at 1.95 Å. At a charge of +1, with one unpaired electron and 37% of the atoms' spin on one As, it has 4 Ga at 2.27 to 2.35 Å, where N had 4 Ga at 1.95 Å. At a charge of +3, with one unpaired electron and 41% of the atoms' spin on one As, it has 1 N at 1.94 Å, where N had 4 Ga at 1.95 Å (of which 4 Ga are now 2.38 to 2.54 Å away), and lies 0.6 Å off the site, and one Ga atom has moved 1.0 Å away from the defect's site.", "The defect's own relaxation in DD-RSH-CAM gained 0.10 eV at +4, 0.07 eV at +3, 0.24 eV at +2, 0.03 eV at +1 and 0.01 eV at 0.", "At a charge of +1 the defect can capture an electron from the conduction-band bottom, which frees 2.64 eV. The atoms then move, by 1.4 amu^½ Å in mass-weighted distance, and give 0.51 eV to phonons, so the emission peaks at 2.13 eV. Of that relaxation, 0.17 eV is the correction for the cell's size, mostly for the ions' polarisation beyond it. The motion and its forces are only those within the cell. By the forces that set off that motion, the phonons' mean energy is 61 meV, and so the Huang–Rhys factor is 8.4. That makes the band 0.42 eV wide at half its height in the cold, and 0.46 eV at 300 K. The two states' parabolas cross 2.2 eV up, which is the classical barrier to capture without light. Any error in DD-RSH-CAM's gap passes into these energies. Stiff modes rule the phonons' mean energy, so the Huang–Rhys factor is a lower bound. This hybrid's light, as it's calculated here, wasn't checked against measurement.", "That near the valence-band top, and at so high a charge, (+3/+1) may not lie in the gap at all, given the error of the correction for the cell's size."]}, "run_times": ["HSE06 single point, with a search for lower states, in our DFT code (72 atoms): 183 s on 8 vCPUs (AMD EPYC).", "HSE06 relaxation, with a search for lower states, in our DFT code (72 atoms): 93 s on 8 vCPUs (AMD EPYC).", "HSE06 band edges of the host in our DFT code (4 atoms): 6 s on 16 vCPUs (AMD EPYC).", "HSE06 relaxation of the host's own cell in our DFT code (4 atoms): 14 s on 8 vCPUs (Intel Xeon).", "HSE06 band edges of the host in our DFT code (4 atoms): 13 s on 8 vCPUs (AMD EPYC).", "HSE06 relaxation, with a search for lower states, in our DFT code, 2 runs (72 atoms): 21 to 28 s each on one H100.", "HSE06 relaxation, with a search for lower states, in our DFT code, 4 runs (72 atoms): 16 to 49 s each on one H200.", "DD-RSH-CAM single point, with a search for lower states, in our DFT code (72 atoms): 326 s on 8 vCPUs (AMD EPYC).", "DD-RSH-CAM relaxation, with a search for lower states, in our DFT code (72 atoms): 157 s on 8 vCPUs (AMD EPYC).", "DD-RSH-CAM band edges of the host in our DFT code (4 atoms): 7 s on 16 vCPUs (AMD EPYC).", "DD-RSH-CAM relaxation of the host's own cell in our DFT code (4 atoms): 15 s on 8 vCPUs (AMD EPYC).", "DD-RSH-CAM band edges of the host in our DFT code (4 atoms): 21 s on 8 vCPUs (Intel Xeon).", "DD-RSH-CAM relaxation, with a search for lower states, in our DFT code, 3 runs (72 atoms): 34 to 53 s each on one H200.", "DD-RSH-CAM relaxation, with a search for lower states, in our DFT code, 3 runs (72 atoms): 26 to 47 s each on one H100.", "HSE06 single point, with a search for lower states, in our DFT code (72 atoms): 12 s on one H200.", "DD-RSH-CAM single point, with a search for lower states, in our DFT code (72 atoms): 16 s on one H200.", "HSE06 single point of a reference in our DFT code, 2 runs (2 atoms): 8 to 65 s each on 8 vCPUs (AMD EPYC).", "r²SCAN single point, with a search for lower states, in our DFT code, 4 runs (72 atoms): 39 to 205 s each on 8 vCPUs (AMD EPYC).", "r²SCAN single point of a reference in our DFT code, 2 runs (2 atoms): 3 to 7 s each on 8 vCPUs (AMD EPYC).", "G₀W₀ of the host in our DFT code (4 atoms): 4 s on 32 vCPUs (AMD EPYC).", "G₀W₀ of a doped supercell in our DFT code (72 atoms): 41 s on 16 vCPUs (AMD EPYC)."]}